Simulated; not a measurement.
{"formula": "As2OS2", "space_group": "P1", "property": "spin–orbit splittings at the band edges", "method": {"name": "r²SCAN with spin–orbit coupling", "program": "dft", "known_error": "In our tests on 11 semiconductors with no atom heavier than tellurium, r²SCAN's split-off energies were typically 5% under the measured ones (in Carrier and Wei, arXiv:cond-mat/0403409), while its gaps are usually too narrow, and its spin splittings have had only one test against measurement (Sakano et al., arXiv:1205.3005)."}, "notes": ["The bands, and so the gap, were made self-consistent with spin–orbit coupling, with no atom moved.", "Coordinates of k are in the reciprocal axes of the conventional cell.", "The remaining notes are on the crystal's structure and ground state.", "The gap in r²SCAN+rVV10 is typically 20 to 30% too narrow, by our tests."], "caution": "The crystal's structure or ground state is in some doubt; see the notes after the results.", "structure": {"cell": {"a": 4.366, "b": 5.495, "c": 9.51, "alpha": 64.83, "beta": 88.56, "gamma": 90.78}, "sites": [["As", "1a", 0, 0, 0], ["As", "1a", 0.0965, 0.1688, 0.4786], ["As", "1a", 0.6151, 0.3401, 0.215], ["As", "1a", 0.7988, 0.5123, 0.6938], ["O", "1a", 0.2179, 0.308, 0.2747], ["O", "1a", 0.7067, 0.206, 0.4188], ["S", "1a", 0.109, 0.4476, 0.9024], ["S", "1a", 0.168, 0.5624, 0.5065], ["S", "1a", 0.6249, 0.9457, 0.1869], ["S", "1a", 0.6912, 0.063, 0.7906]], "relaxed_in": "r²SCAN+rVV10", "starting_structure": "a calculated one from the Alexandria database"}, "values": {"r²SCAN_gap_without_the_coupling_eV": 1.27, "r²SCAN_gap_with_the_coupling_eV": 1.27, "valence_top_at": "zone-boundary point k = (0, 0.5, 0)", "conduction_bottom_at": "zone-boundary point k = (0, 0.5, 0.5)", "valence_spin_splitting_meV": 0, "valence_spin_splitting_coefficient_α_eV_Å": "under 0.05", "conduction_spin_splitting_meV": 0, "conduction_spin_splitting_coefficient_α_eV_Å": 0.1}, "ground_state": {"method": "r²SCAN+rVV10", "program": "dft", "energy_above_hull_meV_per_atom": 52, "magnetic_order": "none"}, "notes_on_the_results": {"notes": ["Without the coupling, neither edge is a threefold level that lies clear of the other bands, so no split-off energy is given.", "Spins at the valence edge: the band's two branches lie within 1 meV of each other. Near the zone-boundary point k = (0, 0.5, 0) they have no splitting that is linear in k, or one with a coefficient under 0.05 eV Å. The fit gives about 0.042, which is too small to be resolved here.", "Spins at the conduction edge: the band's two branches lie within 1 meV of each other. Near the zone-boundary point k = (0, 0.5, 0.5) they part by 2αk, with a linear coefficient α of 0.10 eV Å roughly along [0 3 −1] and next to nothing across it. The spins keep mostly to one axis, roughly along [0 1 −2]. Their component along it makes up 97% of their squared length, with each direction of k weighted by its splitting squared. Rashba's pattern makes up 42% of the spins' squared length, with the same weights.", "The remaining notes are on the crystal's structure and ground state.", "The crystal's relaxation moved far from the starting structure."]}, "run_times": {"this_property": ["r²SCAN single point (10 atoms, 48 k-points): 12 s on 4 vCPUs (AMD EPYC).", "r²SCAN single point (10 atoms, 196 k-points): 11 s on 16 vCPUs (AMD EPYC).", "r²SCAN single point with band energies (10 atoms, 48 k-points, bands at 188 k-points): 11 s on 16 vCPUs (AMD EPYC).", "r²SCAN single point with band energies, 3 runs (10 atoms, 48 k-points): from 16 s (bands at 58 k-points) to 18 s (bands at 45 k-points) on 4 vCPUs (AMD EPYC), summing to 51 s.", "r²SCAN+SOC single point with band energies (10 atoms, 48 k-points, with a search for the band edges over many further k-points): 38 s on 16 vCPUs (AMD EPYC).", "Together these used 20 vCPU-minutes."]}}